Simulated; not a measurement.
{"film": "amorphous WO₃", "guest": "Mg", "method": "Plane-wave PAW DFT in our DFT code, at Γ, in fixed periodic cells with one added atom of the guest. Many starts were proposed by a learned potential, and r²SCAN found every structure here, with a cutoff of 330 eV, coarse grids and a held total spin. Energies are single points at those structures, with a free spin and the program's search for lower electronic states, in r²SCAN, r²SCAN+rVV10 and PBEsol at 570 eV, and in HSE06 and DD-PBE0 at 510 eV. (The cutoffs are smooth, and the program's warnings quote their upper ends, 10% higher.) Another method may prefer another site, spin or path than r²SCAN's. DD-PBE0 is PBE0 with 1/ε∞ of exact exchange, here 0.29. A full shell with a wide gap was tested for a magnetic state only in r²SCAN. There is no spin–orbit coupling, and no thermal or zero-point term. A cell's highest filled and lowest empty Kohn–Sham levels are given where they lie at the guest, shifted for its images, which can put them outside the gap.", "cells": "The film is modelled by 6 periodic cells, with no surface, which were chosen from 7 for a low energy and a wide gap. First the learned potential PET-MAD-S 1.6 quenched them from the melt at a median rate of about 70 K/ps, with springs to keep hot anions from pairing. r²SCAN, in an earlier build of our DFT code, then aged each by keeping whichever of over 100 local disturbances lowered it, and r²SCAN+rVV10 relaxed it to zero stress. The cells that are wide enough to use are open ones, with large voids and many terminal O. This record uses 2 of them.", "check_against_measurements": "We found no measured energy of solution or charge level to check these against. Ten ions' bonds in silica, two silicate glasses and As₂Se₃ were a mean of 3.7% from those in X-ray absorption, and mostly too long, which missed our mark of 3%. The measured ions have compensating charges nearby, which these lack, and six are in a glass of another composition.", "known_errors": "Cells scatter by a median 0.14 eV, and in 10 trials another seed's first search moved the stablest energy by a mean of 0.15 eV (each about 6% of a typical one), and at worst by 0.65 eV. In cells four times as large, 9 energies at charge +1 moved by a mean of 0.02 eV (about 1%), 16 at +2 by 0.10 eV (2%), and 10 at higher charges by 0.25 eV (5%), and at worst by 0.53 eV. About a tenth of charged sites have a potential that is centred away from the guest, and can be further off. VASP's r²SCAN, at the same structures, differed from 21 energies of solution by a mean of 0.04 eV (1.5%). A search twice as hard found a site over 0.1 eV lower for 16 of 81 charges, and ended that much higher for 3. Real films have rarer and deeper sites, and other defects, than a few small cells do, and their density may differ.", "film_alone": {"atoms_in_a_cell": {"O": 81, "W": 27}, "density_g_per_cm3": 5.0, "gap_at_Γ_eV": {"r²SCAN": 2.71, "r²SCAN+rVV10": 2.71, "PBEsol": 2.35, "HSE06": 3.7, "DD-PBE0": 4.81}}, "definitions": "An energy of solution is that of moving one atom from its own crystal (hcp Mg, relaxed in each semilocal method on a dense mesh), or from the vacuum, to the lowest site found in a cell. Any electrons go to or from the middle of that method's gap. A real contact sets another Fermi level, and each eV higher adds the charge × 1 eV, so a negative energy needn't mean that the metal dissolves. A charge is the whole cell's, and needn't be the guest's oxidation state. Its images are corrected by Kumagai and Oba's scheme. Charges from 0 to +2 were tried. A learned potential relaxed over 100 starts in a cell, in its voids and its bonds, and at each charge r²SCAN relaxed the lowest few and some others. In cell 1 r²SCAN also started from low sites found there for Cu, Ni and Fe. In cell 2 r²SCAN also started from low sites found there for Zn, Co and Ni. The guest replaces no atom, so a slow reaction with the film could end lower. A charge has values only if r²SCAN leaves no loose electron, hole or spin in the film in at least half of the cells, though the film's own bonds may take up or give a pair of electrons. A level under 0 or over the gap lies in a band. Two of the film's atoms count as bonded up to 0.33 Å over their covalent radii's sum, unless both are Si, Ge, B or P and they share two or more N, O or C neighbours. A bond is listed as broken or made only if their distance also changes by over 0.5 Å, and a metal's contacts with metals, Si or Ge aren't listed.", "stablest_charge_at_mid-gap": {"r²SCAN": "+2", "r²SCAN+rVV10": "+2", "PBEsol": "+2", "HSE06": "+2", "DD-PBE0": "+2"}, "its_mean_energy_of_solution_eV": {"from_its_crystal": {"r²SCAN": -7.39, "r²SCAN+rVV10": -7.2, "PBEsol": -6.66}, "from_the_free_atom": {"r²SCAN": -9.1, "r²SCAN+rVV10": -9.01, "PBEsol": -8.38, "HSE06": -9.51, "DD-PBE0": -9.68}}, "methods_agree_on": {"the_sign_from_its_crystal": true, "the_sign_from_the_free_atom": true}, "by_charge": {"+2": {"mean_from_its_crystal_eV": {"r²SCAN": -7.39, "r²SCAN+rVV10": -7.2, "PBEsol": -6.66}, "mean_from_the_free_atom_eV": {"r²SCAN": -9.1, "r²SCAN+rVV10": -9.01, "PBEsol": -8.38, "HSE06": -9.51, "DD-PBE0": -9.68}, "r²SCAN_lowest_sites": {"cell 1": {"from_its_crystal_eV": -7.33, "charge_correction_in_that_eV": 0.32, "film's_bonds_changed": {"broken": {"W–O": 11}, "made": {"W–O": 9}}, "neighbours_Å": "O 1.98, O 2.00, O 2.02, O 2.06, O 2.07", "guest's_Bader_charge_e": 1.79, "cell's_moment_μB": 0, "atoms_within_3.6_Å_of_the_guest_xyz": "O -0.90 -1.72 0.36; O 0.50 1.91 0.35; O -1.05 0.15 -1.72; O 0.80 -0.34 1.87; O 1.87 -0.30 -0.84; W 2.16 2.38 0.04; W -0.54 -3.32 0.93; O 1.42 -3.05 1.00; O 2.82 1.38 1.63; W 2.31 -0.01 2.68"}, "cell 2": {"from_its_crystal_eV": -7.46, "charge_correction_in_that_eV": 0.45, "film's_bonds_changed": {"broken": {"W–O": 9}, "made": {"W–O": 6}}, "neighbours_Å": "O 1.94, O 1.94, O 1.97, O 2.04", "guest's_Bader_charge_e": 1.79, "cell's_moment_μB": 0, "atoms_within_3.6_Å_of_the_guest_xyz": "O 0.23 -1.92 -0.20; O -0.80 -0.01 1.77; O 1.07 1.57 0.51; O -1.49 0.27 -1.36; W -2.29 1.82 -1.46; O -0.72 2.88 -1.53; O -2.52 2.34 0.23; W -0.21 -3.43 0.57; O -0.99 2.58 2.22; W -1.20 0.83 3.26"}}}}, "charges_with_no_value": {"0": "In r²SCAN an electron lies in the film, away from the guest, in most or all of the cells.", "+1": "In r²SCAN an electron lies in the film, away from the guest, in most or all of the cells."}, "doubts": ["Some of these results are doubtful; see the notes after them."], "notes_on_the_results": {"doubts": ["At charge +2 in cell 1, the film ends 0.50 eV lower in r²SCAN once the guest is taken out again, and that gain isn't counted.", "At charge +2 in cell 2, a site that was lower only by the film's own settling was passed over."]}, "run_times": ["the guest's starting places, by geometry alone, 2 runs: 12 s each on 4 vCPUs (Intel Xeon).", "relaxations with a learned potential, and not DFT, 12 runs (109 atoms): 6 to 23 s each on one shared H100.", "relaxations at each charge, in r²SCAN at the searches' cutoff, in our DFT code, 2 runs (109 atoms): 1,136 to 3,373 s each on 8 vCPUs (AMD EPYC 9755, Intel Xeon).", "relaxations at each charge, in r²SCAN at the searches' cutoff, in our DFT code, 4 runs (109 atoms): 1 to 252 s each on 4 vCPUs (AMD EPYC 9755).", "relaxations of the film with the guest taken out, in r²SCAN at the searches' cutoff, in our DFT code, 5 runs (108 atoms): 123 to 409 s each on 4 vCPUs (AMD EPYC 9755).", "single points in r²SCAN, with the search for lower states, in our DFT code, 3 runs (108 atoms): 126 to 136 s each on 8 vCPUs (AMD EPYC 9755).", "single points in r²SCAN, then r²SCAN+rVV10, then PBEsol, with the search for lower states, in our DFT code, 4 runs (108 to 109 atoms): 149 to 255 s each on 8 vCPUs (AMD EPYC, AMD EPYC 9755).", "single points in HSE06, then DD-PBE0, with the search for lower states, in our DFT code, 2 runs (108 atoms): 16 to 29 s each on one H200.", "single points in HSE06, then DD-PBE0, with the search for lower states, in our DFT code, 2 runs (109 atoms): 25 to 32 s each on one H100.", "the free atom in r²SCAN, in our DFT code (1 atoms): 39 s on 8 vCPUs (AMD EPYC).", "the free atom in r²SCAN+rVV10, in our DFT code (1 atoms): 51 s on 8 vCPUs (AMD EPYC).", "the free atom in PBEsol, in our DFT code (1 atoms): 7 s on 8 vCPUs (AMD EPYC).", "the free atom in HSE06, in our DFT code (1 atoms): 27 s on 8 vCPUs (AMD EPYC).", "the free atom in DD-PBE0, in our DFT code (1 atoms): 36 s on 8 vCPUs (AMD EPYC 9755).", "the guest's own crystal, relaxed in r²SCAN, in our DFT code (2 atoms): 18 s on 8 vCPUs (AMD EPYC).", "the guest's own crystal, relaxed in r²SCAN+rVV10, in our DFT code (2 atoms): 13 s on 8 vCPUs (AMD EPYC).", "the guest's own crystal, relaxed in PBEsol, in our DFT code (2 atoms): 9 s on 8 vCPUs (AMD EPYC)."]}